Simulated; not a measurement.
{"formula": "Ca3PdGa3Si2", "space_group": "P-62m", "property": "orbital make-up of the electronic states", "method": {"name": "r²SCAN, with Löwdin's projections of the states", "program": "our DFT code", "known_error": "In our tests on 61 crystals, our DFT code and VASP agreed within 0.05 eV on a centre and 1 point on a share nine times in ten, but another choice of orbitals often changes a share by 10 to 60% of itself, and typically moves a centre by 0.1 eV, or by 0.3 for an early metal's d and 0.7 for a metal's p."}, "notes": ["Our DFT code projects the states on free atoms' orbitals, made orthogonal by Löwdin's method, and our own script averages over energy, so counts and shares are approximate.", "A shell's centre is the mean energy of the middle 80% of its filled states, over all its element's atoms, and its marks are the means around their 10% and 90% points. Its count includes its share of the bonds, so a formally empty shell has one too.", "Energies are from the Fermi level, and states are counted down to −12 eV, or −17 for Ga 4s, Ga 4p and Si 3p. A shell may have gaps between its marks, so its centre is a mean and needn't be a level. Weight in a distant band can pull a mark far out, and the centre too.", "Densities of states are of both spins, and are converged to about 5%, except beside narrow peaks and in dips. Those at the Fermi level are averaged over about 0.1 eV, so beside a steep edge they take in its tail.", "The rest of the states lies in shells that aren't named, such as most elements' outer s, or in no orbital, as between the atoms. Most metals' empty p shells aren't projected on, so their neighbours' counts and shares take in part of that weight.", "The empty d shell of Ca is projected on for the shares, and not for the counts.", "The d shell of Ca is wide enough to take in part of the neighbours' states, so its weight at the Fermi level can be too high."], "values": {"filled_shells": {"Pd 4d": {"electrons_per_atom": 9.3, "centre_eV": -3.16, "lower_mark_eV": -4.2, "upper_mark_eV": -2.2}, "Ga 4s": {"electrons_per_atom": 1.2, "centre_eV": -6.35, "lower_mark_eV": -9.2, "upper_mark_eV": -1.8}, "Ga 4p": {"electrons_per_atom": 2.4, "centre_eV": -2.93, "lower_mark_eV": -7.5, "upper_mark_eV": -0.4}, "Si 3p": {"electrons_per_atom": 3.5, "centre_eV": -2.14, "lower_mark_eV": -5.6, "upper_mark_eV": -0.6}}, "states_at_the_fermi_level_per_eV_per_atom": 0.29, "mean_states_per_eV_per_atom_in_ranges_from_the_fermi_level": {"−1.5 to 0 eV": 0.48, "−0.3 to 0 eV": 0.51, "0 to 0.3 eV": 0.2, "0 to 1.5 eV": 0.28}, "shares_at_the_fermi_level_percent": {"Ga 4p": 33, "Ca 3d": 26, "Si 3p": 24, "Ga 4s": 6, "Pd 4d": 3, "the rest": 7}, "states_at_the_fermi_level_per_eV_per_atom_of_its_element": {"Ca 3d": 0.23, "Pd 4d": 0.089, "Ga 4s": 0.056, "Ga 4p": 0.28, "Si 3p": 0.3}}, "structure": {"cell": {"a": 6.856, "c": 4.38}, "sites": [["Ca", "3f", 0.4225, 0, 0], ["Pd", "1a", 0, 0, 0], ["Ga", "3g", 0.7609, 0, 0.5], ["Si", "2d", "1/3", "2/3", 0.5]], "relaxed_in": "r²SCAN", "starting_structure": "a calculated one from the Alexandria database"}, "ground_state": {"method": "r²SCAN", "program": "our DFT code", "energy_above_hull_meV_per_atom": 81, "magnetic_order": "none"}, "notes_on_the_results": {"notes": ["Within 1.5 eV of the Fermi level the density of states, per eV and atom and averaged over about 0.1 eV, is highest (0.62) at −0.25 eV. It stays above half of that from −0.72 to −0.03 eV. Within 1.5 eV of the Fermi level it is lowest (0.15) at +0.35 eV."]}, "run_times": {"this_property": ["Our DFT code, r²SCAN single point with density of states, 2 runs (9 atoms, 288 k-points, 1,815-point k-mesh for the density of states): 54 to 56 s each on 4 vCPUs (AMD EPYC).", "Of these, the runs added for the analysis of the shells (methods run: r²SCAN) used 3.6 vCPU-minutes.", "Of these, the runs added for the analysis of the Fermi level (methods run: r²SCAN) used 3.7 vCPU-minutes.", "A calculation may also rest on runs that weren't added for it."]}}